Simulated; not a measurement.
{"formula": "Fe2Mo3O12", "space_group": "Pbcn", "property": "Bader charges", "method": {"name": "r²SCAN+U (U = 2.5 eV on Fe and 2.7 eV on Mo), with Bader's analysis of the density", "program": "our DFT code", "known_error": "In our tests on over 100 crystals, our DFT code's and VASP's mean charges of an element differed by 0.01 e in the median, and by about 0.3 e at most, in perchlorates, where our DFT code's match a calculation with all the electrons."}, "notes": ["A Bader charge is not an oxidation state: in a salt it's usually smaller, and in an alloy it also counts how the atoms share the space.", "Our own script averages the atoms' charges, and gives any maximum of the density on a bond between two like atoms of a non-metal or metalloid to those atoms.", "The remaining notes are on the crystal's structure and ground state.", "In our tests on oxides, the gap in r²SCAN with a U missed measured ones by 0.5 eV on average, and was about as often too wide as too narrow.", "r²SCAN+U can choose the wrong magnetic order, or give one to a crystal that really has none."], "values": {"mean_charges_e": {"Fe": 2.07, "Mo": 2.81, "O": -1.05}, "mean_basin_volumes_Å3": {"Fe": 7.5, "Mo": 11.4, "O": 17.7}}, "structure": {"cell": {"a": 12.863, "b": 9.324, "c": 9.394}, "sites": [["Fe", "8d", 0.1198, 0.2508, 0.0364], ["Mo", "4c", 0, 0.5227, 0.25], ["Mo", "8d", 0.1457, 0.0992, 0.3776], ["O", "8d", 0.0239, 0.1747, 0.418], ["O", "8d", 0.0568, 0.37, 0.8832], ["O", "8d", 0.0967, 0.4118, 0.175], ["O", "8d", 0.1405, 0.0881, 0.9031], ["O", "8d", 0.1754, 0.133, 0.1971], ["O", "8d", 0.2409, 0.1751, 0.4897]], "relaxed_in": "r²SCAN+U (U = 2.5 eV on Fe and 2.7 eV on Mo)", "starting_structure": "a calculated one from the Materials Project"}, "ground_state": {"method": "r²SCAN+U", "program": "our DFT code", "energy_above_hull_meV_per_atom": 0, "magnetic_order": "antiferromagnetic"}, "notes_on_the_results": {"notes": ["The basins leave out 7% of the cell, where the density is under 0.001 electrons per bohr³."]}, "run_times": {"this_property": ["Our DFT code, r²SCAN+U single point with Bader charges (68 atoms, 36 k-points, spin-polarised): 3.3 min on 16 vCPUs (AMD EPYC)."]}}